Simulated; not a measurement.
{"material": "amorphous Ge₁₃Se₅₆S₃₁", "nominal_atomic_percent": {"Ge": 13.0, "S": 31.0, "Se": 56.0}, "how_its_cells_were_made": "A learned potential (a NEP) cooled 6 melts of about 100 atoms (starting temperature 1200 K) at 0.7 K/ps, under 0.3 GPa, and another, PET-MAD, annealed them. VASP, in r²SCAN+rVV10 without spin, then relaxed each glass's atoms and volume at 0 K. The melts were cooled under a load, which was chosen to bring six trial glasses near their measured densities. So fast a quench leaves more disorder than a real glass has, and the composition may really crystallise or unmix.", "cell": "Number 3 of 6. One cell's values scatter about the glass's.", "atoms_in_the_cell": {"Ge": 13, "S": 31, "Se": 56}, "structure": {"method": "A learned potential's quench, last relaxed in r²SCAN+rVV10 by our DFT code.", "cubic_cell_side_angstrom": 14.46, "positions_angstrom": {"Ge": [[3.07, 2.8, 10.93], [5.87, 13.12, 8.27], [7.74, 7.82, 10.12], [10.85, 3.13, 1.68], [9.1, 5.74, 0.19], [2.91, 14.04, 12.19], [3.2, 3.25, 7.55], [6.81, 10.55, 1.82], [5.62, 1.71, 13.28], [13.94, 10.17, 1.52], [3.85, 4.81, 4.31], [4.17, 11.5, 10.17], [7.79, 8.65, 13.51]], "S": [[8.36, 8.05, 6.76], [13.94, 14.3, 12.01], [9.93, 4.53, 3.19], [11.13, 11.61, 11.57], [12.9, 6.43, 8.08], [4.84, 12.65, 3.24], [0.69, 8.37, 2.14], [13.03, 8.62, 13.22], [8.3, 10.52, 0.15], [7.68, 11.99, 7.55], [10.07, 1.17, 2.46], [0.62, 11.77, 6.18], [14.4, 5.66, 14.08], [8.74, 13.64, 6.95], [4.27, 6.84, 3.45], [10.19, 2.18, 6.11], [6.91, 5.39, 0.25], [7.2, 9.47, 11.54], [11.99, 2.49, 5.24], [12.85, 7.5, 6.37], [9.57, 7.35, 13.17], [3.18, 0.67, 10.29], [2.44, 11.97, 11.52], [2.94, 9.84, 4.81], [9.32, 14.02, 10.19], [3.93, 12.03, 7.99], [7.31, 5.71, 10.81], [6.56, 12.78, 2.1], [9.2, 12.17, 11.11], [3.58, 5.19, 6.48], [10.3, 12.87, 4.07]], "Se": [[13.22, 3.0, 1.76], [1.13, 0.4, 13.48], [12.93, 0.41, 5.56], [13.9, 3.59, 14.02], [9.11, 1.18, 11.7], [12.18, 0.58, 12.97], [14.09, 10.32, 12.4], [2.12, 5.8, 0.5], [13.85, 13.89, 2.27], [5.9, 3.57, 3.99], [2.8, 8.79, 8.49], [6.98, 2.12, 11.35], [12.0, 10.8, 9.7], [7.71, 4.82, 8.84], [11.37, 13.27, 14.45], [7.42, 9.31, 3.75], [3.74, 1.14, 6.54], [13.49, 11.75, 3.23], [10.36, 2.36, 8.33], [1.89, 3.75, 3.6], [6.04, 7.45, 0.12], [14.02, 7.5, 9.69], [0.9, 2.86, 8.26], [10.5, 10.94, 5.11], [10.3, 6.42, 2.1], [9.51, 0.03, 0.64], [0.04, 6.44, 5.15], [4.66, 14.06, 13.79], [3.43, 11.84, 1.75], [6.63, 8.5, 8.12], [12.88, 12.77, 8.69], [0.68, 12.33, 8.34], [10.08, 4.65, 8.73], [3.98, 3.43, 13.01], [1.35, 0.2, 3.13], [0.92, 3.73, 10.46], [0.69, 0.73, 5.51], [2.56, 3.72, 1.3], [8.34, 13.66, 4.78], [13.79, 6.83, 2.98], [6.0, 12.89, 10.65], [0.88, 9.61, 5.8], [5.48, 1.69, 2.68], [4.26, 8.2, 5.25], [6.01, 0.74, 7.03], [9.91, 9.21, 7.79], [1.79, 6.85, 9.36], [4.57, 9.76, 1.45], [4.34, 9.13, 10.29], [6.89, 2.11, 0.8], [0.98, 10.94, 14.3], [11.9, 9.51, 0.46], [10.03, 3.68, 13.97], [4.49, 3.88, 9.39], [10.09, 7.81, 9.7], [9.77, 9.33, 3.58]]}}, "density": {"method": "The volume that VASP's r²SCAN+rVV10 gave after the learned potential's quench.", "known_error": "It was about 4% under the measured density in 32 chalcogenide glasses and films.", "g_per_cm3": 3.49}, "thermal_conductivity": {"method": "Calculated by the harmonic theory of Allen and Feldman, in r²SCAN+rVV10 without spin, by our plane-wave PAW DFT code. That relaxed the cell's atoms again at its volume, to 0.003 eV/Å, and found its force constants by perturbation theory, at 300 eV and Γ. They were interpolated to 4×4×4 wavevectors, with the long-ranged forces of the Born charges. A mode's diffusivity sums its couplings to the others by the heat flux, and we gave that sum's delta function a Gaussian's standard deviation of 0.45 meV, which is four spacings of the lower half of the modes. The modes have Bose–Einstein statistics, and the structure is frozen at every temperature. Anharmonicity, the long free paths of sound waves, any electrons' heat and a film's interfaces are left out.", "known_error": "It usually reads low, and it failed its check on changes. For about 35 chalcogenide glasses and films at room temperature, it gave a median of about 0.75 of the measured value, and 0.6 to 1.15 for eight in ten. Most bulk selenides read about 0.7, as did Ge₂Sb₂Te₅, the best-measured film, while one laboratory's films and two Te-rich glasses mostly read high. It followed the changes among bulk Ge–Ga–Se glasses, but among like tellurides it did worse than assuming none. Other temperatures are unchecked, and many such glasses soften or crystallise below 600 K.", "at_300_k_w_per_m_k": 0.122, "along_x_y_and_z_at_300_k_w_per_m_k": [0.111, 0.13, 0.124], "by_temperature_w_per_m_k": {"100 K": 0.112, "150 K": 0.117, "200 K": 0.12, "250 K": 0.121, "300 K": 0.122, "400 K": 0.123, "500 K": 0.123, "600 K": 0.123}}, "dielectric_response": {"method": "Perturbation theory in r²SCAN+rVV10 by our DFT code, on one shifted k-point, with the ions' part from the harmonic modes at Γ. One soft mode can dominate that part in a cell.", "known_error": "These weren't checked against measurements, and defect levels in a quenched cell's gap can inflate them. In 99 chalcogenide cells the electronic constant was a median 6% above that of a method in VASP, and the static one 9%.", "electronic_dielectric_constant": 5.77, "static_dielectric_constant": 6.85, "mean_born_charges_e": {"Ge": 2.43, "S": -0.66, "Se": -0.2}}, "run_times": ["r²SCAN+rVV10 relaxation, perturbation theory with a field and Allen–Feldman sums in our DFT code (100 atoms): 1,008 s on 16 vCPUs (AMD EPYC)."]}